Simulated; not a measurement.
{"fragment": "RhCp(CO)2", "formula": "RhC7H5O2", "covered_by": "(Cp)*, 2 in the cell, or 1.3 a nm²", "abbreviations": {"Cp": "cyclopentadienyl, C5H5"}, "face": "Rh(111)", "about": "Part of a network of reactions for the thermal atomic layer deposition of Rh on itself. The slab was cut from the crystal at rev-vdW-DF2's lattice (a = 3.811 Å), and is 6.6 Å thick, with its lowest 50% of atoms held. In rev-vdW-DF2's tests of this slab with Cl, CO and an adatom, a finer k-mesh than the energies' moved an energy of adsorption by up to 0.01 eV (0.6%), a wider cell (where the site was the same) by 0.04 eV (2.1%), and more held layers by 0.06 eV (3.0%), where the percentages are of those energies' mean size. The clean slab has no moment in rev-vdW-DF2, but r²SCAN+rVV10 has a magnetic state that is 3 meV an atom lower, which isn't used.", "method": "Plane-wave PAW DFT in our DFT code. rev-vdW-DF2 made the structures and vibrations, from starts that learned potentials proposed, and r²SCAN+rVV10, optB88-vdW and RPBE are single points on those structures. optB88-vdW is close kin to rev-vdW-DF2, so their agreement shows little. RPBE has no dispersion, so it binds large fragments too weakly, to the slab and to each other. A star marks what is adsorbed. Energies are electronic, with no zero-point energy unless they say so. PET-MAD ran with D3 dispersion. The slab is Rh100, with its lowest 50 atoms held, in a cell of 1.57 nm² by 25 Å, with a dipole correction. Its k-mesh is 2×2 shifted for structures and 3×3 for energies, which are extrapolated from a Gaussian smearing of 0.2 eV. Each energy had a search for lower electronic states. rev-vdW-DF2's also tested for a magnet, and the other methods have spin only where it found one. In a bond or a structure the slab's atoms are marked (s) and the layer's (l), and z is from the slab's highest atom under the layer alone. Atoms count as bonded within 1.22 times the sum of their covalent radii plus 0.1 Å, and hollows of different stacking aren't told apart. Wavenumbers are with the slab held still, so by the reduced mass the stretch of a bond to one of its atoms is too low, by up to about half where that atom is much the lighter. The layer is held still too, so the stretch of a heavy atom's bond to one of its light atoms can be several times too low. The layer's copies are spectators, and whatever the equation names is added to them. Every structure has that same count, which stay whole on the slab but are arranged anew, and its energy is taken against the layer alone, as its own search arranged it, which needn't be the lowest way. What is added can squeeze the spectators into the rest of a small cell, which can cost more than on a wide face at this coverage. Only a metal atom that is added, bare or in a complex, may bond to spectators, and not if one of its ligands is their like. Any other bond to one counts as another species, and so as another step. Whether such a layer would form, or last at a process's temperature, isn't tested here.", "the_layer_alone_in_rev-vdW-DF2": {"copies_by_their_bonds": {"C to 1 Rh (×5)": 2}}, "known_errors": ["Against 9 binding energies of H, O and small molecules on Ru, Rh and Ir, derived from measurements, the mean absolute error was 0.33 eV (29% of the mean size) in rev-vdW-DF2, 0.49 (43%) in r²SCAN+rVV10, 0.33 (29%) in optB88-vdW and 0.29 (25%) in RPBE. In rev-vdW-DF2, all of them were too strong. RPBE's error is mostly that of NH₃ and two alkanes, which it binds too weakly or not at all. In rev-vdW-DF2, 7 differences between them of over 0.2 eV (0.61 on average) were 25% off, and 100% had the right sign. So rev-vdW-DF2 missed our pass mark (0.2 eV and 25%, with differences under 50% off and 85% right in sign). Trends between faces are barely tested. No measured case had a halogen, a precursor or a large ligand, or was on Mo or a compound.", "In all 26 whole reactions that were checked against tabulated enthalpies (of metal halides, carbonyls and RuO₄), all four methods put the way from the gaseous precursor to the film too far uphill, by a mean 1.6 to 1.9 eV a molecule (47% to 57% of the mean size). Their spread doesn't show this error, and how it's shared among the steps is unknown.", "That check is of clean faces. Among spectators only two values were checked, water's binding among O on Ru and CO's barrier to burning among O on Rh (with 0.44 of a layer, against the measured 0.5), and the mean absolute error was 0.18 eV (20% of the mean size) in rev-vdW-DF2, 0.33 (37%) in r²SCAN+rVV10, 0.18 (21%) in optB88-vdW and 0.27 (30%) in RPBE. These are too few for a pass.", "A lower arrangement may exist. A fragment that is no step's reactant has seldom had such a start.", "Of 161 random states and tops on covered faces, a search twice as long from another seed found one lower by over 0.1 eV for 29 (18%), by 1.12 eV at most, and only a higher one for 25. It found one for 1 of the 2 that had none.", "In 14 random cases with no spin in the narrower cells, VASP's r²SCAN+rVV10 gave the saddles' heights over their two ends within 0.008 eV of this program's on average (1.0% of their mean size), and 0.04 eV at worst."], "search": "The learned potential PET-MAD relaxed 56 starts, and then 32 changes to the lowest. The starts brought the free molecule down onto the layer or into a hole in it, or took its poses from the clean face, so a lower form may lie behind a barrier. Some were set aside, as it broke up (11 starts). Another learned potential relaxed the lowest again. DFT relaxed 4 of the proposed structures.", "reaction": "RhCp(CO)2(g) → RhCp(CO)2*", "its_energy_eV": {"covered": {"rev-vdW-DF2": -3.24, "r²SCAN+rVV10": -3.71, "optB88-vdW": -3.28, "RPBE": -1.32, "range": "2.39 eV, 83% of their mean size (0.47 eV without RPBE)", "signs": "agree"}}, "entrance": "PET-MAD pressed the molecule through the layer onto the slab and lifted it off in several ways, and DFT relaxed only the highest point of the lowest one or two, with the height of its centre held and springs that keep its bonds from stretching far, which can raise it. A point whose layer then moved by over 0.8 Å is passed over, so the easiest way in may be lower. It lay 4.4 Å from the slab, and at -0.25 eV against the free molecule in rev-vdW-DF2. So no clear barrier over the gas was seen, but the potential may hide one further in.", "in_rev-vdW-DF2": {"bonded": "Rh to 3 Rh; C to 1 Rh (×2)", "bonds_to_the_slab_Å": {"Rh1–Rh(s)": [2.67, 2.73, 2.74], "C12–Rh(s)": [1.93], "C14–Rh(s)": [1.93]}, "own_bonds_Å": {"Rh1–C2": 2.26, "Rh1–C4": 2.33, "C2–C4": 1.44, "Rh1–C6": 2.34, "C4–C6": 1.42, "Rh1–C8": 2.26, "C6–C8": 1.43, "Rh1–C10": 2.25, "C2–C10": 1.43, "C8–C10": 1.43, "Rh1–C12": 2.06, "C12–O13": 1.19, "Rh1–C14": 2.06, "C14–O15": 1.19}, "bader_charge_e": -0.29, "bader_charges_e": {"Rh1": 0.42, "C2": -0.08, "C4": -0.09, "C6": -0.08, "C8": -0.09, "C10": -0.08, "C12": 0.8, "O13": -1.13, "C14": 0.8, "O15": -1.13}, "work_function_eV": {"the_layer_alone": 4.38, "with_it": 4.19}, "wavenumbers_cm-1": "47 52 60 76 95 103 120 133 226 232 253 266 304 354 385 414 460 480 526 550 573 766 786 802 807 819 882 890 986 996 1033 1039 1103 1242 1318 1327 1396 1411 1727 1741 3104 3120 3139 3144 3160", "to_the_nearest_spectators_Å": ["O13–H(l) 2.41", "O15–H(l) 2.59"], "structure_Å": "Rh1 0.00 0.00 2.14; C2 -0.11 1.35 3.95; H3 0.72 2.01 4.20; C4 -1.25 1.69 3.15; H5 -1.44 2.65 2.68; C6 -2.08 0.54 3.06; H7 -3.02 0.47 2.52; C8 -1.45 -0.52 3.79; H9 -1.83 -1.53 3.89; C10 -0.24 -0.01 4.38; H11 0.46 -0.57 4.99; C12 1.98 0.51 1.92; O13 2.84 0.65 2.73; C14 0.50 -1.99 1.93; O15 0.78 -2.80 2.75; Rh(s) -1.14 0.64 -0.18; Rh(s) 0.22 -1.75 0.04; Rh(s) 1.61 0.65 0.03; H(l) 4.49 -1.08 2.44; H(l) -0.44 -5.06 2.37"}, "notes": ["So that value says nothing of the layer's effect, and isn't given."], "doubts": ["Some of these results are doubtful; see the notes after them."], "notes_on_the_results": {"doubts": ["On PET-MAD 11 of 56 starts of RhCp(CO)2* broke up, so it may split where it reaches the slab, as most of those starts put it in a ready hole in the layer. Its state is only the lowest that stayed whole."]}, "run_times": ["a search for a fragment's layers with the learned potential PET-MAD (160 atoms): 1,438 s on 16 vCPUs (AMD EPYC).", "anneals by molecular dynamics, and relaxations with a learned potential, and not DFT (120 atoms): 133 s on one shared H100.", "relaxations with a learned potential, and not DFT, 2 runs (120 to 135 atoms): 1 to 3 s each on one shared H100.", "rev-vdW-DF2 relaxation of a slab in our DFT code, 8 runs (120 to 135 atoms): 124 to 1,492 s each on 16 vCPUs (AMD EPYC, Intel Xeon).", "rev-vdW-DF2 single point on a slab in our DFT code, with a search for lower electronic states, 5 runs (120 to 135 atoms): 79 to 4,256 s each on 16 vCPUs (AMD EPYC, Intel Xeon).", "a search for a fragment's poses with the learned potential PET-MAD (115 atoms): 945 s on 16 vCPUs (AMD EPYC).", "a search for a fragment's poses among spectators with the learned potential PET-MAD (135 atoms): 1,768 s on 16 vCPUs (AMD EPYC).", "r²SCAN+rVV10 single point on a slab in our DFT code, with a search for lower electronic states, 4 runs (120 to 135 atoms): 460 to 1,052 s each on 16 vCPUs (AMD EPYC, Intel Xeon).", "optB88-vdW single point on a slab in our DFT code, with a search for lower electronic states, 4 runs (120 to 135 atoms): 134 to 421 s each on 16 vCPUs (AMD EPYC, Intel Xeon).", "RPBE single point on a slab in our DFT code, with a search for lower electronic states, 4 runs (120 to 135 atoms): 84 to 312 s each on 16 vCPUs (AMD EPYC, Intel Xeon).", "rev-vdW-DF2 force constants of an adsorbate by finite differences in our DFT code, 3 runs (135 atoms): 1,222 to 2,065 s each on 16 vCPUs (AMD EPYC, Intel Xeon).", "rev-vdW-DF2 relaxation with a molecule's height held in our DFT code, with the learned potential PET-MAD choosing the steps, 2 runs (135 atoms): 516 to 1,232 s each on 16 vCPUs (AMD EPYC, Intel Xeon).", "a run of our DFT code that needed more memory (135 atoms): 395 s on 16 vCPUs (AMD EPYC).", "rev-vdW-DF2 single point on a slab in our DFT code, with a search for lower electronic states (135 atoms): 992 s on 32 vCPUs (AMD EPYC)."]}